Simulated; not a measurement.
{"formula": "NaBiF6", "space_group": "R-3", "property": "spin–orbit splittings at the band edges", "method": {"name": "r²SCAN with spin–orbit coupling", "program": "dft", "known_error": "In our tests on 11 semiconductors with no atom heavier than tellurium, r²SCAN's split-off energies were typically 5% under the measured ones (in Carrier and Wei, arXiv:cond-mat/0403409), while its gaps are usually too narrow, and its spin splittings have had only one test against measurement (Sakano et al., arXiv:1205.3005)."}, "notes": ["The bands, and so the gap, were made self-consistent with spin–orbit coupling, with no atom moved.", "The crystal has an inversion, which with time reversal keeps every level twofold, so no band's spins are split.", "Coordinates of k are in the reciprocal axes of the conventional cell.", "The remaining notes are on the crystal's structure and ground state.", "The gap of a halide in r²SCAN is typically 25 to 35% too narrow, by our tests."], "values": {"r²SCAN_gap_without_the_coupling_eV": 3.92, "r²SCAN_gap_with_the_coupling_eV": 3.94, "valence_top_at": "zone-boundary point k = (0, 0, 1.5)", "conduction_bottom_at": "Γ", "valence_spin_splitting_meV": 0, "valence_spin_splitting_coefficient_α_eV_Å": 0, "conduction_spin_splitting_meV": 0, "conduction_spin_splitting_coefficient_α_eV_Å": 0}, "structure": {"cell": {"a": 5.311, "c": 15.367}, "sites": [["Na", "3a", 0, 0, 0], ["Bi", "3b", 0, 0, 0.5], ["F", "18f", 0.0118, 0.3121, 0.5761]], "relaxed_in": "r²SCAN", "starting_structure": "a calculated one from the Materials Project"}, "ground_state": {"method": "r²SCAN", "program": "dft", "energy_above_hull_meV_per_atom": 0, "magnetic_order": "none"}, "notes_on_the_results": {"notes": ["Without the coupling, neither edge is a threefold level that lies clear of the other bands, so no split-off energy is given."]}, "run_times": {"this_property": ["r²SCAN+SOC single point with band energies (8 atoms, 81 k-points, with a search for the band edges over many further k-points): 7 s on 16 vCPUs (AMD EPYC)."]}}